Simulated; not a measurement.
{"formula": "Sc3CrO6", "space_group": "R-3", "property": "the optical frequencies, with the atoms that move in each", "method": {"name": "lattice dynamics at Γ, starting from the crystal as relaxed in RPBE", "program": "our DFT code", "run_in": "RPBE", "as_run": ["Our DFT code calculated the vibrations at Γ by perturbation theory in RPBE, for the relaxed crystal, in its magnetic order and averaged over that order's domains."], "in_general": "The harmonic frequencies at the zone centre of the primitive cell are calculated in the ground state's own method and magnetic order, for a metal or an insulator. They leave out the longitudinal shift, anharmonicity and the rest of the zone, so they can't show that a crystal is stable. Against 15 or more crystals' measurements, r²SCAN's and HSE06's highest frequency was typically 2 or 3% off, more if soft. Our DFT code gives the force constants, or VASP the forces on displaced atoms, from which our own scripts take them. The scripts impose the crystal's symmetry and the acoustic sum rule, and find the modes."}, "notes": ["Our DFT code calculated the vibrations at Γ by perturbation theory in RPBE, for the relaxed crystal, in its magnetic order and averaged over that order's domains."], "values": {"lowest_optical_vibration_at_Γ_in_cm⁻¹": 158, "highest_vibration_at_Γ_without_the_longitudinal_shift_in_cm⁻¹": 642}, "structure": {"cell": {"a": 8.896, "c": 10.38}, "sites": [["Sc", "18f", 0.0427, 0.2669, 0.2053], ["Cr", "3a", 0, 0, 0], ["Cr", "3b", 0, 0, 0.5], ["O", "18f", 0.0254, 0.2091, 0.401], ["O", "18f", 0.0271, 0.1863, 0.8781]], "relaxed_in": "RPBE", "starting_structure": "a calculated one from the Alexandria database"}, "notes_on_the_results": {"notes": ["Optical vibrations at Γ in cm⁻¹, each with the element that has the largest share of its kinetic energy: 158 (×2, 61% Sc), 165 (58% Sc), 195 (94% Sc), 204 (×2, 42% Sc), 215 (×2, 94% Sc), 221 (65% Sc), 230 (95% Sc), 250 (×2, 57% O), 257 (60% Cr), 281 (×2, 47% O), 286 (64% O), 292 (×2, 61% O), 296 (×2, 43% Sc), 315 (61% O), 319 (73% O), 332 (×2, 58% O), 339 (×2, 74% O), 347 (89% O), 361 (×2, 72% Sc), 365 (68% O), 365 (×2, 57% O), 368 (88% O), 381 (63% O), 385 (×2, 83% O), 396 (×2, 63% O), 404 (89% O), 409 (93% O), 423 (×2, 75% O), 426 (59% O), 468 (×2, 96% O), 481 (×2, 92% O), 491 (75% O), 522 (×2, 99% O), 547 (96% O), 586 (×2, 91% O), 589 (×2, 97% O), 612 (96% O), 642 (98% O). In a polar crystal these are the transverse frequencies.", "Each element's frequency in cm⁻¹, if one of its atoms moved in every primitive cell, all in step, with the other atoms held, as a root mean square over sites and directions: Sc 280, Cr 309 and O 426. The root mean square of all the frequencies at Γ, with the three acoustic ones as zero, is 377 cm⁻¹."]}, "run_times": {"this_calculation": ["Our DFT code, RPBE DFPT Γ-point phonons with their ground state (40 atoms, 50 k-points, spin-polarised): 80 min on 16 vCPUs (AMD EPYC)."]}}